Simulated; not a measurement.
{"formula": "Nb3Se2S4", "space_group": "P3m1", "property": "magnetic moments under pressure", "method": {"name": "r²SCAN+rVV10, from cells of slightly less and more volume with the shape and atoms relaxed, at 0 K", "program": "dft", "known_error": "In our tests of r²SCAN on three strongly magnetic metals, the net moment's fall with pressure was within 12% of the measured one in two of them, but three times too small in YFe₂, and in 29 crystals whose d ln m/d ln V was 1 or more, another meta-GGA found no magnetic order in half, and typically differed by a factor of two in the rest."}, "notes": ["Its molecules, chains or layers are only weakly bound to one another, so the modulus, and any slope per GPa, is rough.", "The remaining notes are on the crystal's structure and ground state.", "r²SCAN+rVV10 can give a metal moments that are too large, or that the real one lacks, and can choose the wrong order."], "caution": "Some of these results are doubtful; see the notes after them.", "structure": {"cell": {"a": 3.384, "c": 19.312}, "sites": [["Nb", "1a", 0, 0, 0], ["Nb", "1a", 0, 0, 0.3546], ["Nb", "1b", "1/3", "2/3", 0.6712], ["Se", "1b", "1/3", "2/3", 0.0879], ["Se", "1b", "1/3", "2/3", 0.9121], ["S", "1a", 0, 0, 0.5912], ["S", "1a", 0, 0, 0.7515], ["S", "1b", "1/3", "2/3", 0.2744], ["S", "1b", "1/3", "2/3", 0.4346]], "relaxed_in": "r²SCAN+rVV10", "starting_structure": "a calculated one from the Alexandria database"}, "values": {"log_moment_slope_with_log_volume": 1.36, "hydrostatic_bulk_modulus_GPa": 32.5}, "ground_state": {"method": "r²SCAN+rVV10", "program": "dft", "energy_above_hull_meV_per_atom": 31, "magnetic_order": "ferromagnetic", "kind_of_order_is_decided_in_this_method": false}, "notes_on_the_results": {"notes": ["With 2% less and more volume (steps of 0.02 in ln V), and the shape and atoms relaxed, in the same magnetic order, the pressure changes by +0.73 and −0.58 GPa, which is a bulk modulus of 32.5 GPa. Each 1% of volume changes a by 0.12% and c by 0.77%.", "The integral of the spin density's size, which is 0.31 μB per atom, changes by −3.39% when squeezed and by +2.07% when stretched, so d ln m/d ln V is 1.36. The net moment changes by −0.081 and +0.046 μB per formula unit.", "Its elastic constants didn't settle whether the structure is mechanically stable, and these results are for it with its symmetry kept.", "The remaining notes are on the crystal's structure and ground state.", "The magnetic order is undecided, since the lowest states are too close to rank with confidence."]}, "run_times": {"this_property": ["r²SCAN+rVV10 relaxation in a fixed cell, 5 runs (9 atoms, 450 k-points, spin-polarised): from 30 s (1 step) to 50 s (5 steps) on 16 vCPUs (AMD EPYC), summing to 3.2 min."]}}